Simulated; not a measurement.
{"formula": "Sr3(PO4)2", "space_group": "R-3m", "property": "the elastic constants, and the bulk, shear and Young's moduli", "method": {"name": "small strains, starting from the crystal as relaxed in r²SCAN+D3", "program": "our DFT code", "run_in": "r²SCAN+D3", "as_run": ["Our DFT code strained the relaxed crystal, in r²SCAN+D3."], "in_general": "The cell is strained slightly along each independent direction, its atoms are relaxed, and the elastic constants are read from the stresses, in the ground state's own method and magnetic order. The moduli are Hill's means for a dense polycrystal at 0 K. They say how a perfect crystal gives at first, and nothing of when it yields or breaks. Our DFT code, VASP or ABINIT gives the forces and stresses, and our own scripts fit the constants to them. Outside our DFT code they also relax the atoms, and they correct VASP's stress for its cutoff."}, "notes": ["Our DFT code strained the relaxed crystal, in r²SCAN+D3."], "values": {"bulk_modulus_in_GPa": 101, "shear_modulus_in_GPa": 53, "Young's_modulus_in_GPa": 136}, "structure": {"cell": {"a": 5.365, "c": 19.744}, "sites": [["Sr", "3a", 0, 0, 0], ["Sr", "6c", 0, 0, 0.2063], ["P", "6c", 0, 0, 0.4067], ["O", "6c", 0, 0, 0.3292], ["O", "18h", 0.1565, 0.8435, 0.5666]], "relaxed_in": "r²SCAN+D3", "starting_structure": "a measured one from the Crystallography Open Database"}, "notes_on_the_results": {"notes": ["Elastic constants in GPa (atoms relaxed under strains of about 1%, x along a and y in the plane of a and b): C₁₁ = 167, C₁₂ = 66.9, C₁₃ = 58.1, C₃₃ = 214, C₄₄ = 51.1, C₁₄ = −10.4.", "A polycrystal, by Hill's mean: bulk modulus 101 GPa, shear modulus 53.2 GPa, Young's modulus 136 GPa, Poisson's ratio 0.28."]}, "run_times": {"this_calculation": ["Our DFT code, r²SCAN+D3 relaxation in a fixed cell for the elastic constants, 4 runs (13 atoms, 128 k-points): from 7 s (4 steps) to 13 s (5 steps) on 16 vCPUs, summing to 42 s.", "Our DFT code, r²SCAN+D3 relaxation in a fixed cell for the elastic constants (13 atoms, 128 k-points, 1 step): 7 s on 4 vCPUs (AMD EPYC).", "Together these used 12 vCPU-minutes."]}}